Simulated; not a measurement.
{"material": "amorphous Nd₁O₁.₀₉N₀.₂₇ on GaN", "family": "amorphous insulators on GaN and silicon carbide", "design": {"channel": "GaN", "host": "Nd", "guest": null, "share": 0.4, "nitrogen": 0.2}, "what": "one cell of amorphous Nd₁O₁.₀₉N₀.₂₇", "formula": "Nd41N11O45", "method": "Quenched from the melt with the learned potential PET-MAD, which also gave the vibrations, and relaxed with its cell in r²SCAN (our DFT code). The gap with vibrations is from one snapshot, so its difference from the gap at rest is noisy. A gap is at Γ. It passes over one filled level for every 20 anions, and up to as many empty ones that are spread over fewer than ten atoms. The optical permittivity is from r²SCAN in VASP.", "check_against_measurements": {"summary": "Barriers for holes were compared with 18 photoemission values from three groups, mostly of simple oxides on GaN. A change of insulator within one group's values was 0.63 eV off, against 1.03 eV for predicting no change, but among the metal oxides alone it was hardly better than predicting no change. Barriers for electrons failed the same check (1.6 eV off, no better than no change), and oxynitrides, the interface's own dipole and the other properties are unchecked.", "properties": {"barrier for holes": {"bar": "missed, with an error in a change of 0.63 eV, where 0.5 was allowed and predicting no change gives 1.03", "least_change_taken_as_resolved": "0.65 eV"}}, "failed": {"barrier for electrons": "an error in a change of 1.63 eV, against a bar of 0.50 and 1.60 for predicting no change"}}, "known_limit": "Against 12 measured cases on GaN and SiC, ten of this method's conduction edges were within about 0.8 eV, as often high as low. MgO's was about 3 eV too low, and that of an oxide of Al and Ti 1.5 eV too high. So a change in the barrier for electrons between insulators was no better than predicting none. Where our DFT code holds a lanthanide's 4f shell in the core, it uses pslibrary's PAW files with an added f projector. That projector was set by agreement with VASP, so a repeat in VASP isn't wholly independent.", "caveats": ["The learned potential treated Nd as La. DFT has Nd with its 4f shell in the core, so the edges leave out any 4f levels.", "By our own rule, a cell is partly crystallised if its cations' strongest Bragg peak is over half a perfect crystal's. Glassy ones have 0.15 to 0.4 of it, and some lie between.", "The hybrid's gaps of these glasses can miss those of real films by about 2 eV either way. Silica's is 9.9 eV against a measured 8.9 (Afanas'ev and Stesmans, 2000), and MgO's barriers on GaN are 2.3 eV for holes and 0.1 for electrons, against a measured 1.2 and 2.8 (Supardan and colleagues, 2019)."], "quench_ps": 13.8, "partly_crystallised": false, "density_g_cm3": 6.348, "optical_permittivity_zz": 4.635, "gap_ev": {"r2scan": 2.351, "hse06": 3.04, "dielectric_dependent_pbe0": 3.519, "dielectric_dependent_pbe0_with_vibrations": 3.423}, "cations": {"Nd": {"anions_around": 5.756, "median_bond_angstrom": 2.407}}, "largest_force_left_ev_angstrom": 0.043, "structure_from_learned_potential": {"lattice_angstrom": [[12.328, 0.0, 0.0], [0.0, 12.328, 0.0], [0.0, 0.0, 12.328]], "sites_fractional": [["O", 0.6927, 0.6384, 0.5318], ["Nd", 0.8816, 0.7444, 0.7856], ["O", 0.5163, 0.5064, 0.006], ["Nd", 0.3824, 0.5782, 0.1376], ["Nd", 0.8669, 0.5585, 0.5289], ["O", 0.0426, 0.4625, 0.8894], ["O", 0.9309, 0.9311, 0.4329], ["Nd", 0.2012, 0.8172, 0.2555], ["O", 0.2004, 0.7618, 0.6503], ["O", 0.1238, 0.4111, 0.6558], ["O", 0.6522, 0.2173, 0.3153], ["O", 0.1349, 0.1953, 0.3213], ["N", 0.9316, 0.6734, 0.3891], ["O", 0.4568, 0.1794, 0.5297], ["Nd", 0.5776, 0.0619, 0.4083], ["Nd", 0.655, 0.6223, 0.9156], ["O", 0.6021, 0.2287, 0.0683], ["O", 0.3028, 0.551, 0.692], ["Nd", 0.1393, 0.898, 0.7771], ["Nd", 0.7307, 0.1122, 0.1547], ["N", 0.4569, 0.4835, 0.5135], ["O", 0.976, 0.4216, 0.4358], ["Nd", 0.9838, 0.8472, 0.052], ["Nd", 0.8566, 0.4172, 0.8459], ["Nd", 0.6177, 0.9485, 0.8172], ["O", 0.7281, 0.0286, 0.9679], ["N", 0.89, 0.195, 0.2153], ["Nd", 0.7992, 0.8331, 0.3419], ["O", 0.7824, 0.5783, 0.7664], ["O", 0.7429, 0.0938, 0.7417], ["O", 0.7395, 0.4735, 0.2608], ["O", 0.7632, 0.4863, 0.0182], ["Nd", 0.8169, 0.318, 0.3555], ["Nd", 0.1128, 0.5754, 0.0278], ["O", 0.8741, 0.1784, 0.4952], ["Nd", 0.8358, 0.6013, 0.1544], ["Nd", 0.9657, 0.3047, 0.0873], ["O", 0.2182, 0.4917, 0.182], ["O", 0.193, 0.6776, 0.4123], ["Nd", 0.8362, 0.987, 0.587], ["Nd", 0.497, 0.831, 0.2824], ["O", 0.0286, 0.9839, 0.9254], ["N", 0.9302, 0.2623, 0.7294], ["O", 0.8672, 0.929, 0.1854], ["N", 0.5711, 0.8004, 0.942], ["Nd", 0.6226, 0.4009, 0.1251], ["Nd", 0.2337, 0.3, 0.2014], ["O", 0.6353, 0.9663, 0.2412], ["N", 0.1448, 0.2412, 0.0307], ["O", 0.4892, 0.7243, 0.4396], ["Nd", 0.5065, 0.3254, 0.4042], ["Nd", 0.0563, 0.7984, 0.5077], ["Nd", 0.0703, 0.553, 0.3234], ["O", 0.4974, 0.4691, 0.2532], ["N", 0.6882, 0.9231, 0.4803], ["Nd", 0.0363, 0.2728, 0.5552], ["O", 0.2885, 0.5932, 0.9505], ["Nd", 0.1267, 0.5917, 0.7393], ["Nd", 0.303, 0.3792, 0.5945], ["O", 0.9858, 0.482, 0.1575], ["Nd", 0.1436, 0.2908, 0.8287], ["O", 0.673, 0.7146, 0.2358], ["Nd", 0.6944, 0.8574, 0.0747], ["Nd", 0.2787, 0.1005, 0.4173], ["O", 0.4734, 0.8604, 0.7171], ["Nd", 0.3616, 0.1293, 0.7126], ["Nd", 0.3978, 0.4781, 0.8519], ["Nd", 0.3996, 0.7711, 0.8689], ["Nd", 0.6084, 0.574, 0.3717], ["Nd", 0.6076, 0.4971, 0.6436], ["Nd", 0.1945, 0.0528, 0.0018], ["O", 0.4187, 0.9744, 0.3717], ["O", 0.5167, 0.6078, 0.7827], ["N", 0.8226, 0.7349, 0.9996], ["Nd", 0.6009, 0.7949, 0.5874], ["Nd", 0.0064, 0.0512, 0.2932], ["O", 0.0671, 0.7075, 0.1574], ["N", 0.7035, 0.395, 0.506], ["Nd", 0.7567, 0.2514, 0.6288], ["N", 0.3609, 0.7555, 0.1807], ["N", 0.3329, 0.3117, 0.7696], ["O", 0.5028, 0.1017, 0.8259], ["O", 0.3666, 0.2377, 0.3081], ["Nd", 0.3377, 0.6637, 0.5379], ["O", 0.2148, 0.1999, 0.5709], ["O", 0.195, 0.1058, 0.8102], ["O", 0.1576, 0.9439, 0.3955], ["O", 0.0622, 0.7334, 0.8729], ["Nd", 0.6311, 0.2122, 0.8921], ["O", 0.8337, 0.2506, 0.957], ["O", 0.9815, 0.657, 0.6394], ["Nd", 0.894, 0.1064, 0.8567], ["O", 0.1175, 0.9603, 0.1523], ["O", 0.9771, 0.8959, 0.6757], ["O", 0.7434, 0.8501, 0.7093], ["O", 0.6739, 0.3583, 0.7729], ["O", 0.2748, 0.9034, 0.9072]]}, "structure_after_r2scan": {"lattice_angstrom": [[12.323, 0.242, 0.278], [0.242, 12.011, 0.177], [0.278, 0.177, 12.01]], "sites_fractional": [["O", 0.6831, 0.6371, 0.5364], ["Nd", 0.8898, 0.7438, 0.7905], ["O", 0.5214, 0.5116, 0.9943], ["Nd", 0.3798, 0.5745, 0.1338], ["Nd", 0.8617, 0.5625, 0.5273], ["O", 0.0451, 0.4643, 0.8781], ["O", 0.9274, 0.9175, 0.4349], ["Nd", 0.2, 0.8156, 0.2546], ["O", 0.2061, 0.7649, 0.6455], ["O", 0.1317, 0.4103, 0.6419], ["O", 0.6522, 0.2217, 0.3244], ["O", 0.1158, 0.1965, 0.3542], ["N", 0.8939, 0.6577, 0.3525], ["O", 0.4435, 0.1841, 0.5244], ["Nd", 0.573, 0.0622, 0.4116], ["Nd", 0.6572, 0.6249, 0.9036], ["O", 0.603, 0.2326, 0.0783], ["O", 0.3108, 0.5469, 0.6844], ["Nd", 0.1438, 0.8916, 0.7861], ["Nd", 0.7363, 0.115, 0.1582], ["N", 0.4614, 0.475, 0.4974], ["O", 0.9801, 0.4217, 0.4303], ["Nd", 0.9823, 0.8502, 0.0626], ["Nd", 0.8612, 0.4189, 0.8421], ["Nd", 0.6197, 0.9504, 0.8221], ["O", 0.7237, 0.0293, 0.9715], ["N", 0.8935, 0.1985, 0.2151], ["Nd", 0.79, 0.8365, 0.3426], ["O", 0.7949, 0.5813, 0.7628], ["O", 0.7464, 0.0925, 0.7416], ["O", 0.7359, 0.4658, 0.2555], ["O", 0.7715, 0.4881, 0.0092], ["Nd", 0.8208, 0.3187, 0.3578], ["Nd", 0.1143, 0.5755, 0.0198], ["O", 0.8815, 0.1675, 0.4944], ["Nd", 0.8338, 0.6019, 0.1593], ["Nd", 0.9557, 0.3094, 0.076], ["O", 0.2168, 0.4914, 0.1821], ["O", 0.1791, 0.6794, 0.4092], ["Nd", 0.8288, 0.9795, 0.59], ["Nd", 0.4954, 0.8331, 0.2844], ["O", 0.0298, 0.9845, 0.9303], ["N", 0.9421, 0.2585, 0.7321], ["O", 0.861, 0.9363, 0.1873], ["N", 0.5712, 0.8012, 0.9488], ["Nd", 0.6308, 0.4077, 0.1146], ["Nd", 0.1948, 0.3031, 0.2082], ["O", 0.6358, 0.9686, 0.2432], ["N", 0.1365, 0.2442, 0.03], ["O", 0.4883, 0.7304, 0.4487], ["Nd", 0.4873, 0.3234, 0.3721], ["Nd", 0.0669, 0.8095, 0.5186], ["Nd", 0.0605, 0.5618, 0.316], ["O", 0.5029, 0.4763, 0.245], ["N", 0.6808, 0.9254, 0.4905], ["Nd", 0.0466, 0.2716, 0.5429], ["O", 0.2937, 0.59, 0.9497], ["Nd", 0.1288, 0.5852, 0.7275], ["Nd", 0.3133, 0.3655, 0.596], ["O", 0.9894, 0.4808, 0.1529], ["Nd", 0.1467, 0.2843, 0.8194], ["O", 0.6685, 0.7202, 0.2357], ["Nd", 0.6936, 0.8563, 0.0753], ["Nd", 0.2744, 0.1007, 0.4224], ["O", 0.4682, 0.8893, 0.7271], ["Nd", 0.3732, 0.1174, 0.7181], ["Nd", 0.4034, 0.4815, 0.8427], ["Nd", 0.4059, 0.7737, 0.8745], ["Nd", 0.6133, 0.5731, 0.3704], ["Nd", 0.6023, 0.4863, 0.6344], ["Nd", 0.1887, 0.0499, 0.0054], ["O", 0.4181, 0.9812, 0.3719], ["O", 0.5232, 0.6218, 0.7681], ["N", 0.8318, 0.7415, 0.9995], ["Nd", 0.5921, 0.7931, 0.599], ["Nd", 0.0007, 0.0527, 0.307], ["O", 0.0788, 0.7088, 0.1559], ["N", 0.7354, 0.4071, 0.5182], ["Nd", 0.7789, 0.255, 0.6365], ["N", 0.3657, 0.7514, 0.192], ["N", 0.3404, 0.3093, 0.7743], ["O", 0.5075, 0.1061, 0.8359], ["O", 0.3415, 0.2453, 0.2996], ["Nd", 0.3355, 0.6517, 0.5192], ["O", 0.2169, 0.1922, 0.5831], ["O", 0.2044, 0.0924, 0.8101], ["O", 0.1609, 0.9443, 0.4031], ["O", 0.0693, 0.7246, 0.8729], ["Nd", 0.6332, 0.2118, 0.8976], ["O", 0.8274, 0.2456, 0.9595], ["O", 0.9873, 0.6587, 0.629], ["Nd", 0.8944, 0.1005, 0.8569], ["O", 0.1088, 0.9646, 0.162], ["O", 0.978, 0.9013, 0.6879], ["O", 0.7412, 0.8404, 0.7145], ["O", 0.6738, 0.3614, 0.7764], ["O", 0.2656, 0.8884, 0.9254]]}, "run_times": ["r²SCAN and HSE06 on the channel's crystal in our DFT code (4 atoms): 11 s on 16 vCPUs (Intel Xeon).", "melt, quench and vibrations of the glass with PET-MAD, 6 runs (97 atoms): 1,545 to 2,560 s each on 4 vCPUs (AMD EPYC).", "r²SCAN relaxation of the glass in our DFT code, 6 runs (97 atoms): 160 to 1,041 s each on 16 vCPUs (AMD EPYC, Intel Xeon).", "levels of the glass in our DFT code, once with HSE06 and twice with dielectric-dependent PBE0, 6 runs (97 atoms): 299 to 508 s each on 16 vCPUs (AMD EPYC).", "melt and quench of the insulator on the channel with PET-MAD, 10 runs (273 atoms): 1,044 to 17,045 s each on 16 vCPUs (AMD EPYC, Intel Xeon).", "r²SCAN relaxation of the stack in our DFT code, 10 runs (363 atoms): 685 to 1,256 s each on 16 vCPUs (AMD EPYC, Intel Xeon)."]}